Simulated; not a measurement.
{"formula": "Na2DySbTe4", "space_group": "P2/m", "property": "band gap", "method": {"name": "HSE06, without phonons or spin–orbit coupling, but for the values that name the coupling", "program": "our DFT code", "known_error": "In our tests on six semiconductors with 4f electrons in the core, HSE06's gap was narrower than the measured one, mostly an edge of absorption, by 0.35 eV on average and by up to 0.6."}, "notes": ["Real 4f levels can lie within the gap, and absorb light below it.", "Coordinates of k are in the reciprocal axes of the conventional cell.", "The remaining notes are on the crystal's structure and ground state.", "Dy is calculated as trivalent, with its 4f electrons held in the core, so their moment and levels are left out. Its PAW file is pslibrary's, regenerated with an added f projector that was set by agreement with VASP.", "The ground state's values with spin–orbit coupling are our DFT code's without it, plus the changes that VASP finds in r²SCAN, since our DFT code can't add it with our PAW files that hold 4f electrons in the core."], "structure": {"cell": {"a": 7.645, "b": 4.387, "c": 7.832, "beta": 108.74}, "sites": [["Na", "1a", 0, 0, 0], ["Na", "1e", 0.5, 0.5, 0], ["Dy", "1f", 0, 0.5, 0.5], ["Sb", "1g", 0.5, 0, 0.5], ["Te", "2m", 0.2456, 0, 0.7335], ["Te", "2n", 0.2557, 0.5, 0.2659]], "relaxed_in": "r²SCAN+rVV10", "starting_structure": "a calculated one from the Alexandria database"}, "values": {"band_gap_eV": 1.4, "gap_type": "indirect", "valence_top_at": "zone-boundary point k = (0, 0.5, 0)", "conduction_bottom_at": "zone-boundary point k = (0.5, 0, 0)", "least_direct_gap_eV": 1.71, "least_direct_gap_at": "zone-boundary point k = (0.5, 0, 0)", "band_gap_with_spin_orbit_eV": 1.31, "least_direct_gap_with_spin_orbit_eV": 1.52}, "ground_state": {"method": "r²SCAN+rVV10", "program": "our DFT code", "energy_above_hull_meV_per_atom": 5, "band_gap_eV": 1.2, "band_gap_with_spin_orbit_eV": 1.12, "magnetic_order_without_4f_moments": "none"}, "notes_on_the_results": {"notes": ["The gap with spin–orbit coupling is HSE06's, less the 0.09 eV that the coupling takes from the gap in VASP's r²SCAN on this structure. That is only an estimate. The least direct gap with it is estimated in the same way. The coupling can't be added in our DFT code, since our PAW files with 4f electrons in the core are only scalar-relativistic."]}, "run_times": {"this_property": ["Our DFT code, HSE06 single point with band energies (8 atoms, 54 k-points, bands at 10 k-points): 4.1 min on 16 vCPUs (Intel Xeon)."]}}